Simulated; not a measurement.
{"formula": "MgCd2Se3", "space_group": "Imm2", "property": "a calculation that gave no result", "of": {"calculation": "a switching path"}, "method": {"name": "a switching path, for the crystal as relaxed in r²SCAN+rVV10", "program": "The DFT code for the ground state"}, "notes": ["The remaining notes are on the crystal's structure and ground state.", "The gap in r²SCAN+rVV10 is typically 20 to 30% too narrow, by our tests."], "structure": {"cell": {"a": 4.279, "b": 12.809, "c": 6.035}, "sites": [["Mg", "2a", 0, 0, 0], ["Cd", "4d", 0, 0.3343, 0.9967], ["Se", "2b", 0, 0.5, 0.7349], ["Se", "4d", 0, 0.1628, 0.7537]], "relaxed_in": "r²SCAN+rVV10", "starting_structure": "a calculated one from the Alexandria database"}, "ground_state": {"method": "r²SCAN+rVV10", "program": "dft", "energy_above_hull_meV_per_atom": 9, "magnetic_order": "none"}, "notes_on_the_results": {"notes": ["The polarisation would be the change from a reference, a non-polar structure halfway to the reversed crystal, and each one that DFT was given couldn't be relaxed, or changed too far as it relaxed. The search found only far references, which take a large shear, or a shift of over 1.2 Å for some atom or 0.56 Å as a root mean square. A real crystal may well not switch by so long a route. Of four far references that were found, DFT was given only the nearest two."]}, "run_times": {"this_calculation": ["The learned potential PET-OMat, screening of polarisation-switching paths (6 atoms, 4 paths): 12 s on 4 vCPUs (Intel Xeon).", "r²SCAN+rVV10 relaxation, 4 runs (6 atoms): from 13 s (64 k-points, 4 steps) to 27 s (72 k-points, 12 steps) on 4 vCPUs (AMD EPYC), summing to 68 s.", "r²SCAN+rVV10 relaxation (6 atoms, 54 k-points, 18 steps): 19 s on 16 vCPUs (AMD EPYC).", "r²SCAN+rVV10 single point, 2 runs (6 atoms, 320 k-points): 13 to 14 s each on 4 vCPUs (AMD EPYC).", "Together these used 12 vCPU-minutes."]}}